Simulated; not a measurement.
{"property": "how strain changes a point defect's energies", "host": "fcc Pt", "formula": "Pt", "defect": "vanadium on a site of Pt", "symbol": "V_Pt", "method": "Plane-wave PAW DFT, in a supercell of 108 sites with 6×6×6 k-points, Methfessel–Paxton smearing of 0.2 eV and the defect's own symmetry, at 0 K and without vibrations, dispersion or spin–orbit coupling. It started on that site and was rattled and relaxed, and no other site was searched. PBEsol relaxed the atoms to 0.005 eV/Å without strain, and to 0.01 at each strain of the series. r²SCAN and RPBE each moved the atoms again, without strain. Each method has its own lattice and elastic constants, and its cutoff's middle is 390 eV in PBEsol, 570 eV in r²SCAN and 390 eV in RPBE. Each relaxed cell was searched for lower electronic states of that symmetry. A strained one starts from the unstrained structure and magnetic order, so another form may come lower under strain. Dipoles come from the stress less the perfect supercell's, averaged over the defect's own symmetry.", "known_error": "On about 4×4×4 k-points the main method (PBEsol, or RPBE in Fe, Co and Ni) missed 63 measured volumes of solutes and vacancies in elemental metals by just over 25% of their mean size on average, with every clear sign right, which narrowly fails a mark that was set beforehand. It was worst in iron and for both vacancies that were checked, whose contractions came out about twice the measured ones. No compound was checked. The series' departures from straight lines depend on the k-mesh, and are unsure.", "definitions": "Strain and stress are positive in tension. The conventional cell's a lies along x and its b in the plane of x and y, and tensors are listed as xx, yy, zz, yz, xz and xy. The elastic dipole is minus the formation energy's slope in the strain, with the atoms' chemical potentials fixed. The relaxation volume is that energy's slope in the pressure, where 1 Å³ is 6.24 meV/GPa. It's the crystal's change of volume at a fixed number of sites. An atom's listed neighbours are only its nearest, and may leave out bonds that are over about a tenth longer. Under biaxial strain the crystal is a film on the named plane with a free face, and under uniaxial stress a bar along the named direction with free sides, both by linear elasticity.", "notes": ["r²SCAN has no value for the defect, since the perfect supercell fell into another electronic state."], "host_crystal": {"space_group": "Fm-3m", "a_b_c_Å": {"PBEsol": [3.918, 3.918, 3.918], "r²SCAN": [3.94, 3.94, 3.94], "RPBE": [3.992, 3.992, 3.992]}, "volume_per_atom_Å3": {"PBEsol": 15.03, "r²SCAN": 15.29, "RPBE": 15.91}, "bulk_modulus_GPa": {"PBEsol": 288, "r²SCAN": 272, "RPBE": 231}, "elastic_constants_in_PBEsol_GPa": {"C11": 359, "C12": 253, "C44": 76}}, "structure_in_PBEsol": {"point_group_within_0.04_Å": "m-3m", "in_words": "One V has 12 Pt at 2.71 Å, and lies on a site of Pt, which in the perfect crystal has 12 neighbours at a mean 2.77 Å.", "nearest_atoms_Å": ["V 0.00 0.00 0.00", "Pt 1.92 1.92 0.00", "Pt 1.92 0.00 1.92", "Pt 1.92 0.00 -1.92", "Pt -1.92 1.92 0.00", "Pt -1.92 -1.92 0.00", "Pt 0.00 -1.92 -1.92", "Pt -1.92 0.00 1.92", "Pt 0.00 1.92 1.92", "Pt 0.00 -1.92 1.92", "Pt 1.92 -1.92 0.00", "Pt -1.92 0.00 -1.92", "Pt 0.00 1.92 -1.92"]}, "Bader_charges_and_volumes_in_PBEsol": "V +1.37 e and 9.0 Å³", "elastic_dipole_eV": {"PBEsol": [-4.6, -4.6, -4.6, 0.0, 0.0, 0.0], "RPBE": [-4.0, -4.0, -4.0, 0.0, 0.0, 0.0]}, "relaxation_volume_Å3": {"PBEsol": -2.5, "RPBE": -2.8}, "slopes_of_the_formation_energy": {"meV_per_%_of_biaxial_strain": {"(1 1 1)": {"PBEsol": 36, "RPBE": 30}}, "meV_per_%_of_strain_under_uniaxial_stress": {"[1 0 0]": {"PBEsol": 8, "RPBE": 7}}}, "agreement_of_the_methods": "Each of the defect's volumes and slopes has 2 methods. Of the 2 that aren't close to zero, they agree on every sign, and their range is a median 13% of the largest size.", "series_in_PBEsol": {"hydrostatic_pressure": {"volume_change_%": [-1.5, 0.0, 1.5], "pressure_GPa": [4.5, 0.0, -4.13], "defect": {"change_in_formation_energy_meV": [-72, 0, 66], "mean_distance_from_V_to_its_12_nearest_Pt_Å": [2.701, 2.713, 2.725]}}, "biaxial_strain_on_(1 1 1)": {"strain_%": [-2.0, -1.0, 0.0, 1.0, 2.0], "stress_GPa": [-8.05, -3.65, 0.0, 3.17, 6.1], "volume_change_per_unit_strain": 0.78, "defect": {"change_in_formation_energy_meV": [-34, -25, 0, 47, 111], "mean_distance_from_V_to_its_12_nearest_Pt_Å": [2.7, 2.706, 2.713, 2.719, 2.725]}}, "uniaxial_stress_along_[1 0 0]": {"strain_%": [-1.0, 0.0, 1.0], "stress_GPa": [-1.44, 0.0, 1.56], "volume_change_per_unit_strain": 0.17, "defect": {"change_in_formation_energy_meV": [-7, 0, 9], "mean_distance_from_V_to_its_12_nearest_Pt_Å": [2.712, 2.713, 2.714]}}}, "run_times": ["PBEsol relaxation, in the DFT code (108 atoms): 130 s on 32 vCPUs (Intel Xeon).", "PBEsol relaxation and search for lower states of the perfect supercell, in the DFT code (108 atoms): 134 s on 32 vCPUs (AMD EPYC).", "PBEsol relaxation and search for lower states, in the DFT code (108 atoms): 155 s on 32 vCPUs (AMD EPYC).", "PBEsol relaxations and searches for lower states under strain of the perfect supercell, in the DFT code, 3 runs (108 atoms): 250 to 913 s each on 32 vCPUs (AMD EPYC).", "PBEsol relaxations and searches for lower states under strain, in the DFT code, 3 runs (108 atoms): 716 to 3,899 s each on 32 vCPUs (AMD EPYC 9755, Intel Xeon).", "r²SCAN relaxation and search for lower states of the perfect supercell, in the DFT code (108 atoms): 487 s on 32 vCPUs (Intel Xeon).", "r²SCAN relaxation and search for lower states, in the DFT code (108 atoms): 366 s on 32 vCPUs (AMD EPYC).", "RPBE relaxation and search for lower states of the perfect supercell, in the DFT code (108 atoms): 155 s on 32 vCPUs (AMD EPYC).", "RPBE relaxation and search for lower states, in the DFT code (108 atoms): 841 s on 32 vCPUs (AMD EPYC)."]}